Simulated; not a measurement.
{"formula": "LiCa2AuN2", "space_group": "P4_2/mnm", "property": "refractive index and optical absorption", "method": {"name": "r²SCAN by independent particles, moved to HSE06's gap, without excitons, local fields, phonons or spin–orbit coupling", "program": "dft", "known_error": "In our tests on 54 crystals with direct gaps over 1.2 eV, it missed the refractive index measured below the gap by 3% on average, while Abbe numbers were about a quarter too high, and absorption near the edge was often only half the measured."}, "notes": ["If p, d or f levels of Au form a band edge, spin–orbit coupling mixes them, which can brighten a weak or forbidden transition, though not one that parity forbids, and can shrink the spread between polarisations.", "The onsets share the error of HSE06's gap. In our tests on 150 semiconductors to which it gave 1 to 4 eV, HSE06 missed the measured gap by 0.3 eV on average, and was up to about 1 eV too narrow in ionic ones.", "The remaining notes are on the crystal's structure and ground state.", "The gap in r²SCAN is typically 20 to 30% too narrow, by our tests.", "With spin–orbit coupling a gap in r²SCAN is usually too narrow, so it needn't be nearer the real one than the gap without."], "caution": "Some of these results are doubtful; see the notes after them.", "values": {"refractive_index_at_long_wavelengths": 2.62, "electronic_permittivity": 6.84, "refractive_index_at_589_nm": 3.31, "refractive_index_at_589_nm_by_polarisation": {"across c": 3.52, "along c": 2.84}, "birefringence_at_long_wavelengths": 0.151, "birefringence_at_589_nm": 0.677, "abbe_number": null, "onset_of_direct_absorption_at_1_per_μm_eV": 1.93, "onset_above_band_gap_eV": 0.18, "onset_of_direct_absorption_at_10_per_μm_eV": 2.26, "direct_absorption_at_589_nm_per_μm": 5.6, "efficiency_of_an_ideal_solar_cell_0.5_μm_thick_by_direct_absorption_percent": 22.3}, "structure": {"cell": {"a": 5.439, "c": 6.549}, "sites": [["Li", "2a", 0, 0, 0], ["Ca", "4d", 0, 0.5, 0.25], ["Au", "2b", 0, 0, 0.5], ["N", "4f", 0.2352, 0.2352, 0]], "relaxed_in": "r²SCAN", "starting_structure": "a calculated one, made by putting other elements into a structure from the Materials Project or the Crystallography Open Database and relaxing it with the learned potential PET-OMat"}, "ground_state": {"method": "r²SCAN", "program": "dft", "energy_above_hull_meV_per_atom": 0, "magnetic_order": "none"}, "notes_on_the_results": {"notes": ["Every transition is moved up by 0.62 eV, which makes the least direct gap 1.75 eV, as in HSE06. That is also its band gap.", "The transition across r²SCAN's least direct gap, at Γ, is weak: its Kane energy 2|p|²/m is 0.02 eV, as a mean over polarisations (0.00 across c and 0.06 along c). Several states lie at each end, and the Kane energy is summed over those at one end. The first transition at that point whose mean Kane energy is 1 eV or more lies 0.36 eV higher.", "Some polarisation reaches 1 per μm at 1.93 eV, and at 2.20 eV all of them do, a spread of 0.28 eV. By axis, it is first reached at 1.93 eV across c and 2.20 eV along c.", "Up to 9 eV, the mean ε₂, smoothed by 0.1 eV, has 5 peaks, of which the lowest in energy and the most prominent are 7.9 at 3.4 eV, 6.7 at 4.0 eV, 5.6 at 6.5 eV and 5.1 at 7.3 eV.", "Light of 589 nm lies above the direct gap, so the index there is the real part of a complex one, which we haven't tested and which can change fast with the wavelength. The mean index rises by 0.2411 from 656 to 486 nm, for an Abbe number of 9.6, which doesn't count, since the crystal absorbs at or near those wavelengths.", "Sunlight (AM1.5G) offers 21.0 mA/cm² above the band gap of 1.75 eV, of which a film 500 nm thick on a mirror, with no reflection at its front, absorbs 16.8. With only the radiative loss of a perfect absorber with that gap, a film's efficiency would be 22.3%.", "Spin–orbit coupling, which is left out, narrows the least direct gap by 0.15 eV, and may move the onsets by as much."]}, "run_times": {"this_property": ["HSE06 single point with band energies (12 atoms, 72 k-points, bands at 1 k-point): 23 s on 16 vCPUs (Intel Xeon).", "r²SCAN single point with independent-particle optics (12 atoms, 5×5×5 k-mesh, 113 bands, k·p interpolation between the k-points): 48 s on 4 vCPUs (Intel Xeon).", "r²SCAN single point with independent-particle optics (12 atoms, 5×5×5 k-mesh, 1 k-point for the optics, 37 empty bands): 13 s on 4 vCPUs (Intel Xeon).", "Together these used 10 vCPU-minutes."]}}